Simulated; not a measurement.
{"formula": "Ti3FeRh2Al3", "space_group": "P-62m", "property": "Bader charges", "method": {"name": "r²SCAN, with Bader's analysis of the density", "program": "our DFT code", "known_error": "In our tests on over 100 crystals, our DFT code's and VASP's mean charges of an element differed by 0.01 e in the median, and by about 0.3 e at most, in perchlorates, where our DFT code's match a calculation with all the electrons."}, "notes": ["A Bader charge is not an oxidation state: in a salt it's usually smaller, and in an alloy it also counts how the atoms share the space.", "Our own script averages the atoms' charges, and gives any maximum of the density on a bond between two like atoms of a non-metal or metalloid to those atoms.", "Electrons between the atoms, as in an electride, count as an atom's unless the density has a maximum there.", "The remaining notes are on the crystal's structure and ground state.", "r²SCAN puts the magnetic metals Cr, Fe and Co too low in energy beside many of their compounds, so one that has been made can seem unstable, most of all where that element is among its competing phases.", "r²SCAN can give a metal moments that are too large, or that the real one lacks, and can choose the wrong order."], "caution": "The crystal's structure or ground state is in some doubt; see the notes after the results.", "structure": {"cell": {"a": 7.157, "c": 2.946}, "sites": [["Ti", "3f", 0.2659, 0, 0], ["Fe", "1b", 0, 0, 0.5], ["Rh", "2c", "1/3", "2/3", 0], ["Al", "3g", 0.6182, 0, 0.5]], "relaxed_in": "r²SCAN", "starting_structure": "a calculated one from the Alexandria database"}, "values": {"mean_charges_e": {"Ti": 1.24, "Fe": -2.16, "Rh": -2.42, "Al": 1.09}, "mean_basin_volumes_Å3": {"Ti": 10.4, "Fe": 19.3, "Rh": 25.0, "Al": 10.1}}, "ground_state": {"method": "r²SCAN", "program": "our DFT code", "energy_above_hull_meV_per_atom": 82, "magnetic_order": "antiferromagnetic", "kind_of_order_is_decided_in_this_method": false}, "notes_on_the_results": {"notes": ["The remaining notes are on the crystal's structure and ground state.", "The magnetic order is undecided, since the lowest states are too close to rank with confidence."]}, "run_times": {"this_property": ["Our DFT code, r²SCAN single point with Bader charges (18 atoms, 330 k-points, spin-polarised): 2.2 min on 16 vCPUs (AMD EPYC)."]}}